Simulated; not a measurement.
{"formula": "Bi6CdNb3O18", "space_group": "P1", "property": "orbital make-up of the electronic states", "method": {"name": "r²SCAN, with Löwdin's projections of the states", "program": "our DFT code", "known_error": "In our tests on 61 crystals, our DFT code and VASP agreed within 0.05 eV on a centre and 1 point on a share nine times in ten, but another choice of orbitals often changes a share by 10 to 60% of itself, and typically moves a centre by 0.1 eV, or by 0.3 for an early metal's d and 0.7 for a metal's p."}, "notes": ["Our DFT code projects the states on free atoms' orbitals, made orthogonal by Löwdin's method, and our own script averages over energy, so counts and shares are approximate.", "A shell's centre is the mean energy of the middle 80% of its filled states, over all its element's atoms, and its marks are the means around their 10% and 90% points. Its count includes its share of the bonds, so a formally empty shell has one too.", "What a shell has below the lowest energy that is counted, as in the 2s bands of N, O and F, is left out, so its count can be short.", "In our tests against measurement (in arXiv:1505.05245 and arXiv:2007.11150), r²SCAN put the d states of Zn and Cd 1.6 to 3.2 eV too high.", "Energies are from the valence-band top, and states are counted down to −12 eV, or −17 for Bi 6s and Cd 4d. A shell may have gaps between its marks, so its centre is a mean and needn't be a level. Weight in a distant band can pull a mark far out, and the centre too.", "The shares of the highest filled and the lowest empty state are means over any states that are degenerate with them. Those within 0.3 eV can differ, since a flatter band nearby can outweigh that state.", "The rest of the states lies in shells that aren't named, such as most elements' outer s, or in no orbital, as between the atoms. Most metals' empty p shells aren't projected on, so their neighbours' counts and shares take in part of that weight.", "These states are calculated without spin–orbit coupling, which would split Bi 6p.", "The remaining notes are on the crystal's structure and ground state.", "The gap of an oxide of Zn, Cd, In or tetravalent Sn in r²SCAN is often half the real one.", "r²SCAN can choose the wrong magnetic order, or give one to a crystal that really has none."], "caution": "The crystal's structure or ground state is in some doubt; see the notes after the results.", "structure": {"cell": {"a": 5.468, "b": 5.571, "c": 13.48, "alpha": 89.48, "beta": 78.73, "gamma": 89.94}, "sites": [["Bi", "1a", 0, 0, 0], ["Bi", "1a", 0.0387, 0.5278, 0.804], ["Bi", "1a", 0.2772, 0.5615, 0.3966], ["Bi", "1a", 0.4235, 0.531, 0.0014], ["Bi", "1a", 0.5937, 0.0503, 0.8076], ["Bi", "1a", 0.7845, 0.0455, 0.3929], ["Cd", "1a", 0.8658, 0.6024, 0.2215], ["Nb", "1a", 0.1912, 0.1066, 0.5797], ["Nb", "1a", 0.3596, 0.1202, 0.2329], ["Nb", "1a", 0.6871, 0.6016, 0.5776], ["O", "1a", 0.0395, 0.1405, 0.7128], ["O", "1a", 0.0289, 0.6319, 0.0652], ["O", "1a", 0.0413, 0.3182, 0.3026], ["O", "1a", 0.1291, 0.8618, 0.2933], ["O", "1a", 0.2663, 0.3004, 0.9025], ["O", "1a", 0.3067, 0.8161, 0.9026], ["O", "1a", 0.3499, 0.1147, 0.0985], ["O", "1a", 0.3791, 0.1604, 0.4185], ["O", "1a", 0.3967, 0.4126, 0.5863], ["O", "1a", 0.4541, 0.9026, 0.5919], ["O", "1a", 0.484, 0.4456, 0.2444], ["O", "1a", 0.6636, 0.9704, 0.245], ["O", "1a", 0.6775, 0.6693, 0.4177], ["O", "1a", 0.7209, 0.6159, 0.7104], ["O", "1a", 0.7574, 0.3149, 0.8946], ["O", "1a", 0.8036, 0.8198, 0.8936], ["O", "1a", 0.9313, 0.3584, 0.53], ["O", "1a", 0.9735, 0.8725, 0.5319]], "relaxed_in": "r²SCAN", "starting_structure": "a guess, made by putting other elements into another crystal's structure, and relaxing or resizing it with learned potentials"}, "values": {"filled_shells": {"Bi 6s": {"electrons_per_atom": 1.7, "centre_eV": -8.0, "lower_mark_eV": -9.8, "upper_mark_eV": -0.8}, "Bi 6p": {"electrons_per_atom": 1.3, "centre_eV": -3.43, "lower_mark_eV": -5.1, "upper_mark_eV": -1.1}, "Cd 4d": {"electrons_per_atom": 9.9, "centre_eV": -6.48, "lower_mark_eV": -6.7, "upper_mark_eV": -4.5}, "Nb 4d": {"electrons_per_atom": 2.5, "centre_eV": -3.84, "lower_mark_eV": -5.3, "upper_mark_eV": -2.0}, "O 2p": {"electrons_per_atom": 4.9, "centre_eV": -2.52, "lower_mark_eV": -5.1, "upper_mark_eV": -0.7}}, "shares_within_0.3_eV_of_the_valence_band_top_percent": {"O 2p": 76, "Bi 6s": 14, "Bi 6p": 5, "Nb 4d": 1, "Cd 4d": 1, "the rest": 2}, "shares_within_0.3_eV_of_the_conduction_band_bottom_percent": {"O 2p": 72, "Bi 6s": 18, "Bi 6p": 3, "Nb 4d": 3, "Cd 4d": 1, "the rest": 4}, "shares_of_the_highest_filled_state_percent": {"O 2p": 74, "Bi 6s": 19, "Bi 6p": 3, "Nb 4d": 1, "Cd 4d": 1, "the rest": 2}, "shares_of_the_lowest_empty_state_percent": {"O 2p": 71, "Bi 6s": 16, "Bi 6p": 3, "Nb 4d": 2, "Cd 4d": 1, "the rest": 7}, "other_spins_edge_below_the_valence_band_top_eV": 0.07, "other_spins_edge_above_the_conduction_band_bottom_eV": 2.37, "top_and_bottom_have_opposite_spins": true}, "ground_state": {"method": "r²SCAN", "program": "our DFT code", "energy_above_hull_meV_per_atom": 24, "magnetic_order": "ferromagnetic", "kind_of_order_is_decided_in_this_method": false}, "notes_on_the_results": {"notes": ["The remaining notes are on the crystal's structure and ground state.", "The magnetic order is undecided, since the lowest states are too close to rank with confidence."]}, "run_times": {"this_property": ["Our DFT code, r²SCAN single point with density of states (28 atoms, 108 k-points, 550-point k-mesh for the density of states, spin-polarised): 20 min on 16 vCPUs (Intel Xeon)."]}}